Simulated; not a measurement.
{"formula": "LaY3Sc4O12", "space_group": "Pm", "property": "second-order optical susceptibility", "method": {"name": "r²SCAN perturbation theory to third order, for the electrons at low frequency with the ions held", "program": "The DFT code, with our own scripts for the figures over directions", "known_error": "In our tests on 17 crystals with gaps over 1.5 eV in r²SCAN, a main entry was typically 15% from the one measured with infrared light and at worst 3 times it, in NaNO₂, and small entries were far rougher."}, "notes": ["The response has local fields but no excitons, and keeps r²SCAN's own gap, which is about 4.8 eV on its k-mesh, though a mesh can miss the band edges.", "d is half of χ⁽²⁾, in Voigt's notation with x, y and z along a, b and c. Symmetry, and Kleinman's at low frequency, gives the entries that aren't listed, and all change sign in the inverted crystal.", "A powder's d is Kurtz and Perry's root mean square over orientations, which ignores phase matching. The largest d is a size, without its sign.", "Miller's ratio is the powder's d over the cube of the mean linear susceptibility.", "The remaining notes are on the crystal's structure and ground state.", "The gap in r²SCAN is typically 20 to 30% too narrow, by our tests."], "structure": {"cell": {"a": 5.485, "b": 7.959, "c": 5.741, "beta": 90.03}, "sites": [["La", "1a", -0.0026, 0, -0.0031], ["Y", "1a", 0.4645, 0, 0.5071], ["Y", "1b", 0.5029, 0.5, 0.3874], ["Y", "1b", 0.9655, 0.5, 0.8802], ["Sc", "2c", 0.4833, 0.255, 0.9462], ["Sc", "2c", 0.9872, 0.2538, 0.4437], ["O", "1a", 0.5825, 0, 0.8931], ["O", "1a", 0.8588, 0, 0.4116], ["O", "1b", 0.115, 0.5, 0.5], ["O", "1b", 0.3539, 0.5, 0.0059], ["O", "2c", 0.1847, 0.1944, 0.7431], ["O", "2c", 0.3008, 0.1888, 0.2579], ["O", "2c", 0.6844, 0.3206, 0.645], ["O", "2c", 0.7941, 0.3178, 0.139]], "relaxed_in": "r²SCAN", "starting_structure": "a calculated one from the Materials Project"}, "values": {"powder_d_pm_per_V": 0.35, "largest_d_with_pump_and_harmonic_polarised_alike_pm_per_V": 0.79, "light_polarised_for_that_d": "at θ = 71° from z and φ = 180° from x", "d_pm_per_V": {"d11": 0.62, "d31": -0.3, "d12": -0.29, "d33": 0.28, "d13": 0.03, "d32": 0.01}, "refractive_indices_for_light_polarised": {"along b": 2.07, "at θ = 28° from z and φ = 180° from x": 2.114, "at θ = 62° from z and φ = 0° from x": 2.123}, "miller_ratio_pm_per_V": 0.009}, "ground_state": {"method": "r²SCAN", "program": "dft", "energy_above_hull_meV_per_atom": 20, "magnetic_order": "none"}, "run_times": {"this_property": ["r²SCAN DFPT Raman tensors and χ⁽²⁾ with their ground state (20 atoms, 18 k-points, 48-point k-mesh for the density and further k-points of its own for the field's response): 2.4 min on 16 vCPUs (Intel Xeon)."]}}